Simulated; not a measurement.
{"material": "amorphous Cu₅₀Nb₁₂.₅Ni₁₂.₅Ti₁₂.₅Zr₁₂.₅", "nominal_atomic_percent": {"Cu": 50.0, "Nb": 12.5, "Ni": 12.5, "Ti": 12.5, "Zr": 12.5}, "how_its_cells_were_made": "The learned potential PET-MAD-S 1.6 cooled 6 melts of about 96 atoms (starting temperature 1800 to 2000 K) at 14 to 43 K/ps, with its pressure corrected to DFT's, to 45% of their starting temperature, and then to 300 K in a few ps. VASP, in r²SCAN at one k-point, without spin, then relaxed each glass's atoms and volume at 0 K. So fast a quench leaves more disorder than a real glass has, and the composition may really crystallise or unmix.", "cells": 6, "density": {"method": "The volume that VASP's r²SCAN gave after the learned potential's quench.", "known_error": "Against 31 measured amorphous metals it was 3% high on average, and its root-mean-square error in a change was 9%.", "g_per_cm3": 7.86}, "resistivity": {"method": "Calculated by the Kubo–Greenwood formula, in r²SCAN without spin, by our plane-wave PAW DFT code, at 500 eV on a shifted 3×3×3 mesh. The formula's delta function is broadened to a half-width of 0.1 eV at 1/e of its height. The cells' conductivities are averaged over the axes and then over the cells. The structure is VASP's relaxed one, with no thermal motion, so the temperature enters only by the Fermi function. Spin–orbit coupling, localisation beyond the cell, and a real sample's impurities, voids and surfaces are left out.", "known_error": "It narrowly missed our bar on 93 measured amorphous metals with under 40% of Mn, Fe and Co. It was about 10% low on average, and the root-mean-square error of the logarithm was 26% (32% among films), against 53% for one constant. By a split made afterwards, the 71 that are based on transition metals give 21% against 28%, with 83% of clearly different pairs in the right order, where our bar is 85%. All ten that measure over 300 µΩ cm came out at 0.4 to 0.7 of that. Only one of the 93 held nitrogen, and none was a boride or phosphide of an early transition metal.", "numerical_tests": "In tests on other cells, a 4×4×4 mesh moved seven resistivities by −2 to +7%. In PBEsol, 200 atoms moved three glasses' by about 1%, and raised a better conductor's by 19%. Our own sum on VASP's matrix elements agreed within 3% in three cells, in r²SCAN and PBEsol.", "at_300_k_microohm_cm": 168.0, "its_standard_error_over_the_cells": 4.0, "by_cell_microohm_cm": {"1": 182.0, "2": 163.0, "3": 172.0, "4": 168.0, "5": 157.0, "6": 165.0}, "at_other_broadenings_microohm_cm": {"0.05 eV": 170.0, "0.2 eV": 159.0, "0.4 eV": 152.0}, "notes_on_the_results": {"cautions": ["Among the checked alloys that were calculated at 100 to 200 µΩ cm, one constant did as well as this method (22%), so a small difference from another such alloy may not be real."]}}, "thermal_conductivity": {"method": "The electrons' part is from the same Kubo–Greenwood sums, in r²SCAN without spin, by our plane-wave PAW DFT code. The vibrations' part is by the harmonic theory of Allen and Feldman, in r²SCAN without spin, by our plane-wave PAW DFT code. That relaxed the atoms of cells 1 and 2 again, and found the force constants by perturbation theory, at 500 eV and Γ with the levels smeared by 0.2 eV. They were interpolated to 4×4×4 wavevectors, and the theory's delta function was given a standard deviation of 0.56 to 0.57 meV. The structure is frozen at every temperature. Anharmonicity and the long free paths of sound waves are left out.", "known_error": "It failed our check on 17 totals from laboratories, with a root-mean-square error of the logarithm of 44%, against 42% for a guess from one resistivity for all. Without one paper's three Fe–Sn films, whose values are indirect, those are 27 and 39%. By a split made afterwards, the seven non-magnetic ones, all bulk glasses of Zr or Pd, give 9 and 15%, but are too few to judge by. The electrons' part has the resistivity's error. In five non-magnetic glasses the vibrations' part was 0.4 to 0.8 of what the measured total leaves after the Wiedemann–Franz law. Only room temperature was compared.", "total_at_300_k_w_per_m_k": 5.12, "electrons_part_at_300_k_w_per_m_k": 4.39, "their_lorenz_number_v2_per_k2": 2.45e-08, "vibrations_part_at_300_k_w_per_m_k": 0.73, "total_by_temperature_w_per_m_k": {"100 K": 2.01, "150 K": 2.84, "200 K": 3.61, "250 K": 4.37, "300 K": 5.12, "400 K": 6.63, "500 K": 8.16, "600 K": 9.72}}, "thermopower": {"method": "The same Kubo–Greenwood sums, in r²SCAN without spin, by our plane-wave PAW DFT code.", "known_error": "It isn't converged in the mesh or the broadening, and halving or doubling that flipped its sign in about a third of 270 alloys. In three papers' nine glasses, eight of them based on Ca or Ga, its sign was right, and its root-mean-square error was 4 µV/K, against 6 for guessing zero. It didn't follow their changes with composition.", "at_300_k_microvolt_per_k": 2.2, "its_standard_error_over_the_cells": 0.7, "at_other_broadenings_microvolt_per_k": {"0.05 eV": 3.0, "0.2 eV": 1.4}}, "density_of_states": {"method": "Our sums over the same levels, in r²SCAN without spin, by our plane-wave PAW DFT code, each broadened by exp(−x²/s²) with s = 0.15 eV, and counting both spins.", "known_error": "It wasn't checked against measurements. A measured Sommerfeld coefficient is larger than the bare one, by the electrons' coupling to vibrations and spins.", "at_the_fermi_level_per_ev_and_atom": 0.72, "bare_sommerfeld_coefficient_mj_per_k2_and_mole_of_atoms": 1.7, "by_depth_below_the_fermi_level_per_ev_and_atom": {"0.5 eV": 0.8, "1 eV": 0.77, "1.5 eV": 0.9, "2 eV": 1.43, "2.5 eV": 2.06, "3 eV": 2.4, "3.5 eV": 2.42, "4 eV": 2.39, "4.5 eV": 1.61, "5 eV": 0.71, "5.5 eV": 0.29, "6 eV": 0.19, "6.5 eV": 0.15, "7 eV": 0.11, "7.5 eV": 0.09, "8 eV": 0.06}}, "thermodynamics": {"method": "Our harmonic sums over the modes of cells 1 and 2, in r²SCAN without spin, by our plane-wave PAW DFT code, at constant volume and with no part for electrons or spins.", "known_error": "They weren't checked against measurements. They leave out anharmonicity, expansion, the glass transition and the configurational entropy.", "heat_capacity_j_per_g_k": {"100 K": 0.233, "150 K": 0.294, "200 K": 0.322, "250 K": 0.337, "300 K": 0.345, "400 K": 0.354, "500 K": 0.358, "600 K": 0.361}, "vibrational_entropy_at_300_k_j_per_k_and_mole_of_atoms": 34.1, "zero_point_energy_mev_per_atom": 30.7}, "notes_on_the_results": {"remarks": ["1 of the 6 melts showed Bragg peaks at first, and ended amorphous only when cooled again, faster."]}, "run_times": ["r²SCAN ground state and Kubo–Greenwood sums in our DFT code, 6 runs (96 atoms): 256 to 342 s each on 16 vCPUs (AMD EPYC).", "r²SCAN relaxation, perturbation theory and Allen–Feldman sums in our DFT code, 2 runs (96 atoms): 569 to 938 s each on 16 vCPUs (AMD EPYC)."]}